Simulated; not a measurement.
{"molecule": "CF4", "what": "The cross section and rate for the ionisation of carbon tetrafluoride by electrons, with its polarisability, in the gas", "formula": "CF4", "about": "Each species is calculated as one molecule in vacuum, in its lowest form found. Molecules are chosen to fill series, and some have never been made.", "series": ["The ions of straight perfluoroalkanes, in the gas", "The ions of the trifluoromethyl compounds CF3X, in the gas", "The ions of MF4, in the gas", "The ions of CF3X, in the gas", "The ions of CX4, in the gas", "The ions of CH₄₋ₙFₙ, in the gas", "The ions of CFₙ, in the gas", "The ions of CF₄₋ₙClₙ, in the gas", "The ions of CF₄₋ₙBrₙ, in the gas", "The ions of CF₄₋ₙIₙ, in the gas"], "method": {"structure": "The lowest form found of the neutral, a singlet, from starts that the learned potential OrbMol-v2 proposed. It was relaxed in ωB97X-D3(BJ), in PySCF.", "cross_section": "The binary-encounter-Bethe (BEB) model of Kim and Rudd (Phys. Rev. A 50, 3954), a formula with no fitted constant, on the binding and kinetic energies of Hartree–Fock orbitals from PySCF 2.15.1. Those are in def2-TZVP. The level with the largest share (100%) of the orbital that ωB97X-D3(BJ)'s ion lacks is moved to ωB97M-V's vertical ionisation energy, as is any that lies above that, and the others keep Hartree–Fock's energies, which are often too deep. The rates depend strongly on those levels, so they're rougher than the peak. It's the total over all the ions that a collision gives, but leaves out excitation followed by autoionisation. Orbitals of like energies are listed together.", "on_G₀W₀'s_levels": "The same sum, on ωB97X-D3(BJ)'s orbitals in that basis, with their binding energies from PySCF's G₀W₀ (density-fitted, by analytic continuation), and with no level moved. Each estimates a band of the photoelectron spectrum, without spin–orbit coupling, though beyond about 20 eV a real band often breaks up into satellites. Levels that DFT puts deeper than 40 eV only keep DFT's energies, and are marked so. A level's make-up is Löwdin's, in the free atoms' orbitals.", "dipole_and_polarisability": "ωB97M-V without its VV10 term, in PySCF, with all electrons in x2c-TZVPPall and diffuse functions. The polarisability is the electronic part alone, from the dipole in small static fields."}, "checks_against_measurements": ["On 13 measured peak cross sections of main-group molecules (etchants, CO2 and halides of Si, Ga, Ge and Sn), BEB on Hartree–Fock's levels is off by a mean of 1.54 Å² (20.6%), and it misses the limits that were set beforehand (20% in values, 50% in their differences, and 85% of those with the right sign). Its mean signed error is -9.8%, and its largest is 3.71 Å². Its differences between related molecules are 38% off, and 10 of the 11 that are clearly not zero have the right sign. On those 13, BEB on G₀W₀'s levels is off by 22.7%, and misses the limits too. On 7 more (alcohols, oxides of nitrogen and C2H2), which are too few to judge, the two are off by 12.5% and 20.6%, or 16.1% and 19.5% with a rough value for SiMe4.", "The rates, and the cross sections away from the peak, aren't checked.", "On 240 measured photoelectron bands up to 20 eV, of 50 small closed-shell molecules with no metal (matched in order), G₀W₀ is off by a mean of 0.24 eV (1.6%) and at most 1.0 eV, which passes the limit of 3% that was set beforehand. On 58 measured first bands of closed shells, many with heavy atoms, G₀W₀ is off by a mean of 0.15 eV (1.3%) and at most 0.5 eV, which passes the limit of 3% that was set beforehand. Radicals' aren't checked.", "On 16 measured polarisabilities (of hydrides, halides, three metallocenes and OsO4), ωB97M-V is off by a mean of 0.31 Å³ (3.6%), which passes the limit of 6% that was set beforehand, as do its trends. Its mean signed error is -2.2%, and its largest is 0.93 Å³. Its differences between related molecules are 11% off, and 23 of the 23 that are clearly not zero have the right sign."], "doubts": ["Some of these results are doubtful; see the notes after them."], "vertical_ionisation_energy_eV": {"ωB97M-V": 15.8, "PBE0-D3(BJ)": 15.52, "r²SCAN-D4": 14.95, "B2GP-PLYP-D3(BJ)": 15.97, "CCSD(T)": 16.35}, "Hartree–Fock_orbitals_[binding_eV,kinetic_eV,electrons]": [[18.6, 95.1, 6, "moved to the ionisation energy"], [19.4, 89.2, 6], [20.8, 83.4, 4], [24.1, 75.3, 6], [27.5, 86.1, 2], [45.6, 104.7, 6], [49.0, 88.5, 2], [315.9, 436.6, 2], [717.7, 1013.4, 8]], "BEB_cross_section_Å²": {"20 eV": 0.311, "30 eV": 1.73, "50 eV": 3.7, "70 eV": 4.68, "100 eV": 5.25, "200 eV": 5.08, "500 eV": 3.5, "1000 eV": 2.26}, "its_peak": {"eV": 129, "Å²": 5.37}, "BEB_rate_coefficient_for_Maxwellian_electrons_m³_per_s": {"kT = 2 eV": {"value": 5.4e-18, "with_the_methods'_highest_and_lowest_ionisation_energies": [4.1e-18, 8.5e-18]}, "kT = 3 eV": {"value": 1.2e-16, "with_the_methods'_highest_and_lowest_ionisation_energies": [9.8e-17, 1.5e-16]}, "kT = 5 eV": {"value": 1.7e-15, "with_the_methods'_highest_and_lowest_ionisation_energies": [1.5e-15, 2e-15]}, "kT = 10 eV": {"value": 1.7e-14, "with_the_methods'_highest_and_lowest_ionisation_energies": [1.6e-14, 1.8e-14]}}, "on_G₀W₀'s_levels": {"G₀W₀_levels_[binding_eV,kinetic_eV,electrons,make-up]": [[16.4, 96.9, 6, "100% F 2p"], [17.5, 89.8, 6, "99% F 2p"], [18.4, 83.5, 4, "99% F 2p"], [22.1, 77.0, 6, "72% F 2p"], [24.9, 90.1, 2, "61% F 2p, 25% F 2s"], [39.2, 104.9, 6, "80% F 2s"], [41.3, 86.7, 2, "65% F 2s, 26% C 2s", "DFT's"], [289.0, 436.0, 2, "100% C 1s", "DFT's"], [675.6, 1012.8, 8, "100% F 1s", "DFT's"]], "BEB_cross_section_Å²": {"20 eV": 0.416, "30 eV": 2.1, "50 eV": 4.27, "70 eV": 5.31, "100 eV": 5.88, "200 eV": 5.62, "500 eV": 3.83, "1000 eV": 2.47}, "its_peak": {"eV": 124, "Å²": 5.97}, "BEB_rate_coefficient_for_Maxwellian_electrons_m³_per_s": {"kT = 2 eV": 5.9e-18, "kT = 3 eV": 1.4e-16, "kT = 5 eV": 2e-15, "kT = 10 eV": 2e-14}, "agreement": "Its first level, at 16.36 eV, is 4% above ωB97M-V's vertical ionisation energy without its spin–orbit shift. Its peak is 11% above that on Hartree–Fock's levels, and its rate at kT = 3 eV is 19% above theirs."}, "in_ωB97M-V": {"dipole_moment_D": 0.0, "mean_polarisability_Å³": 2.89}, "atoms_in_ωB97X-D3(BJ)_Å": "C 0.000 0.000 0.000; F 0.032 0.921 0.951; F -0.320 -1.171 0.530; F -0.903 0.335 -0.909; F 1.191 -0.085 -0.572", "notes_on_the_results": {"doubts": ["ωB97M-V's vertical ionisation energy is 0.40 eV (2%) below the measured value that our check had for this molecule. CCSD(T) is within 0.16 eV of it.", "ωB97M-V is 0.56 eV from CCSD(T) for the vertical ionisation energy, so the main value is unsure."]}, "run_times": ["ωB97X-D3(BJ) relaxations of a neutral species, with its vibrations, and its single points in four functionals and with spin–orbit coupling, and its ions at that structure, its Hartree–Fock orbitals and its dipole in small fields, in PySCF (5 atoms): 156 s on 4 vCPUs (AMD EPYC).", "ωB97X-D3(BJ) single points of a neutral and its cation, with the neutral's Hartree–Fock orbitals and G0W0 levels, in PySCF (5 atoms): 25 s on 4 vCPUs (AMD EPYC)."]}